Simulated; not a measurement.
{"formula": "RaScF5", "space_group": "Cmcm", "property": "electric field gradients and quadrupole couplings", "method": {"name": "r²SCAN", "program": "dft", "known_error": "In our tests on 74 crystals, 83 quadrupole couplings of various elements lay typically 10% from the measured ones, and within 25% four times in five, though small ones can be far off."}, "notes": ["The gradients are for atoms at rest. Vzz is the tensor's principal value of largest size. A coupling is the size of eQVzz/h, for the isotope's tabulated quadrupole moment Q (Stone, IAEA, INDC(NDS)-0833, 2021). A site's number counts its element's sites in the structure's order.", "We haven't compared a gradient at Ra with measurement, so the known error doesn't cover it.", "The values leave out spin–orbit coupling.", "The remaining notes are on the crystal's structure and ground state.", "Nearly all the compounds of Ra from which the hull is built are copies of like elements' compounds, so a missing competing phase is likelier than usual.", "The gap of a halide in r²SCAN is typically 25 to 35% too narrow, by our tests."], "caution": "Some of these results are doubtful; see the notes after them.", "values": {"sites": {"Ra": {"Vzz_1e21_V_per_m2": -22.5, "asymmetry": 0.34}, "Sc": {"Vzz_1e21_V_per_m2": 5.32, "asymmetry": 0.55, "Vzz_axis": "along a", "isotope": "45Sc", "quadrupole_coupling_size_MHz": 28.3, "highest_NQR_line_MHz": 5.87}, "F1": {"Vzz_1e21_V_per_m2": 4.88, "asymmetry": 0.4}, "F2": {"Vzz_1e21_V_per_m2": 4.05, "asymmetry": 0.9}, "F3": {"Vzz_1e21_V_per_m2": 2.45, "asymmetry": 0.11}}}, "structure": {"cell": {"a": 4.907, "b": 14.764, "c": 5.527}, "sites": [["Ra", "4c", 0, 0.1557, 0.25], ["Sc", "4c", 0, 0.4272, 0.25], ["F", "4c", 0, 0.8669, 0.25], ["F", "8e", 0.2621, 0, 0], ["F", "8f", 0, 0.328, 0.0055]], "relaxed_in": "r²SCAN", "starting_structure": "a guess, made by putting other elements into another crystal's structure, with its cell estimated from like compounds, by learned potentials and a fit to DFT's volumes"}, "ground_state": {"method": "r²SCAN", "program": "dft", "energy_above_hull_meV_per_atom": 7, "magnetic_order": "none"}, "notes_on_the_results": {"notes": ["Where the asymmetry is near 1, Vzz's sign and axis say little.", "The remaining notes are on the crystal's structure and ground state.", "The crystal's relaxation began in space group C2/c with 14 atoms in the primitive cell, and ended within 0.03 Å of the higher symmetry of space group Cmcm."]}, "run_times": {"this_property": ["r²SCAN single point with electric field gradients (14 atoms, 192 k-points): 45 s on 4 vCPUs (Intel Xeon)."]}}